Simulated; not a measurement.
{"formula": "MgZn2O3", "space_group": "Cc", "property": "band gap", "method": {"name": "HSE06, without phonons or spin–orbit coupling, but for the values that name the coupling", "program": "dft", "known_error": "In our tests on 31 oxides and halides of Zn, Cd, Ga, In, Ge, Sn or Sb, HSE06's gap was nearly always narrower than the measured one, by 0.55 eV on average."}, "caution": "The crystal's structure or ground state is in some doubt; see the notes after the results.", "structure": {"cell": {"a": 5.576, "b": 9.65, "c": 5.587, "beta": 109.62}, "sites": [["Mg", "4a", 0, 0.0844, 0], ["Zn", "4a", 0.0005, 0.2495, 0.5022], ["Zn", "4a", 0.0031, 0.4174, 0.0023], ["O", "4a", 0.3742, 0.0837, 0.1265], ["O", "4a", 0.377, 0.25, 0.6264], ["O", "4a", 0.3783, 0.4184, 0.1275]], "relaxed_in": "r²SCAN", "starting_structure": "a calculated one from the Alexandria database"}, "values": {"band_gap_eV": 3.26, "gap_type": "direct", "valence_top_at": "Γ", "conduction_bottom_at": "Γ", "least_direct_gap_eV": 3.26, "band_gap_with_spin_orbit_eV": 3.26}, "measured": ["Measured on MgZn2O3 (alloy, P63mc): band gap 3.99 eV (film, optical transmission)."], "ground_state": {"method": "r²SCAN", "program": "dft", "energy_above_hull_meV_per_atom": 47, "band_gap_eV": 2.03, "magnetic_order": "none"}, "notes_on_the_results": {"notes": ["Spin–orbit coupling doesn't change the gap in r²SCAN on this structure, and so is taken not to change HSE06's.", "The remaining notes are on the crystal's structure and ground state.", "Learned potentials relaxed some other structures of this formula and put them higher, and DFT didn't calculate them, so one may still be lower."]}, "run_times": {"this_property": ["HSE06 single point (12 atoms, 4×4×4 k-mesh): 10 s on 16 vCPUs (AMD EPYC).", "r²SCAN+SOC single point with band energies (12 atoms, 4×4×4 k-mesh, with a search for the band edges over many further k-points): 17 s on 16 vCPUs (AMD EPYC).", "Together these used 7.2 vCPU-minutes.", "Of these, the runs added for a study of the band edges with spin–orbit coupling (methods run: r²SCAN+SOC) used 4.5 vCPU-minutes.", "A calculation may also rest on runs that weren't added for it."]}}